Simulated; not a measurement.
{"formula": "NaSn2(PO4)3", "space_group": "R-3c", "property": "electric field gradients and quadrupole couplings", "method": {"name": "r²SCAN", "program": "dft", "known_error": "In our tests on 74 crystals, 83 quadrupole couplings of various elements lay typically 10% from the measured ones, and within 25% four times in five, though small ones can be far off."}, "notes": ["The gradients are for atoms at rest. Vzz is the tensor's principal value of largest size. A coupling is the size of eQVzz/h, for the isotope's tabulated quadrupole moment Q (Stone, IAEA, INDC(NDS)-0833, 2021). A site's number counts its element's sites in the structure's order.", "Spin–orbit coupling is left out, which can move the gradients at and beside Sn. In our tests it moved some heavy elements' by next to nothing, and Bi's in Bi₂Se₃ by over half.", "The remaining notes are on the crystal's structure and ground state.", "The gap in r²SCAN is typically 20 to 30% too narrow, by our tests."], "values": {"sites": {"Na": {"Vzz_1e21_V_per_m2": -0.93, "asymmetry": 0.0, "Vzz_axis": "along c", "isotope": "23Na", "quadrupole_coupling_size_MHz": 2.34, "highest_NQR_line_MHz": 1.17}, "Sn": {"Vzz_1e21_V_per_m2": -0.3, "asymmetry": 0.0}, "P": {"Vzz_1e21_V_per_m2": 0.72, "asymmetry": 0.13}, "O1": {"Vzz_1e21_V_per_m2": 12.4, "asymmetry": 0.19, "isotope": "17O", "quadrupole_coupling_size_MHz": 7.68, "highest_NQR_line_MHz": 2.29}, "O2": {"Vzz_1e21_V_per_m2": 11.3, "asymmetry": 0.44, "isotope": "17O", "quadrupole_coupling_size_MHz": 7.02, "highest_NQR_line_MHz": 2.03}}}, "structure": {"cell": {"a": 8.673, "c": 22.231}, "sites": [["Na", "6b", 0, 0, 0], ["Sn", "12c", 0, 0, 0.1452], ["P", "18e", 0.2926, 0, 0.25], ["O", "36f", 0.0182, 0.2053, 0.1929], ["O", "36f", 0.0222, 0.1887, 0.9146]], "relaxed_in": "r²SCAN", "starting_structure": "a calculated one from the Materials Project"}, "ground_state": {"method": "r²SCAN", "program": "dft", "energy_above_hull_meV_per_atom": 0, "magnetic_order": "none"}, "run_times": {"this_property": ["r²SCAN single point with electric field gradients (36 atoms, 108 k-points): 12 s on 16 vCPUs (AMD EPYC)."]}}